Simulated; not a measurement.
{"material": "P4/mmm CuAu(001) on Pa-3 RuS₂(100)", "family": "metals on semiconductors and insulators", "design": {"substrate": "RuS2", "film": "CuAu", "fit": 1}, "method": "One abrupt interface between two stoichiometric slabs in vacuum, at 0 K, with the film strained to the substrate. Indices are on the axes of each space group's standard setting. Each crystal was relaxed beforehand in r²SCAN+rVV10 in VASP. The learned potential PET-MAD ranked its faces and endings, and with D3 chose the arrangement, and but for magnetic metals and some other magnets set the film's thinning and inner displacements and each slab's far face, which DFT holds as they are. r²SCAN+rVV10 in our DFT code (PAW, 480 eV, dipole correction) relaxed up to 6 Å on each side of the interface, and the same atoms of each slab alone, for up to three pairs of endings. The values are those of the pair with the highest work of separation less the cost of its two cuts, which is the potential's less what the bare slabs gain in DFT. Band edges are those of the unstrained bulk crystals in HSE06, plus any spin–orbit shift from r²SCAN in VASP, lined up by the atoms' potentials in each slab's middle, and followed to the interface along any field there.", "check_against_measurements": {"summary": "The barriers were compared with published measurements on 249 pairs, whatever face was measured and with a pair's two barriers related by its measured gap, and were 0.45 eV off for electrons and 0.53 for holes (root mean square), with the largest misses on wide gaps. Their differences between two substrates under one metal beat predicting none, though for electrons only narrowly without the gaps of over 5 eV, but those between two metals on one substrate didn't: they were 0.44 eV off against 0.38, though 70% of those measured at 0.2 eV or more had the right sign. The works were compared with those of 62 pairs, mostly from liquid drops on ceramics or glass and then raised by 28% (the median by which the solid metals' calculated surface energies exceed their liquids' measured surface tensions), and were 0.76 J/m² too high on average, most of all on nitrides, SiC and diamond, and their differences were worse than predicting none (1.04 against 0.54 J/m²). The dipole is unchecked. Where two metals' barriers were calculated to differ by 0.65 eV or more, the measured difference was typically a third of that, so a ranking of metals is the calculation's, and may not hold in real contacts. The 25 electron barriers that were calculated at 0.6 eV or less, with 1.5 eV or more for holes, were 0.5 eV too low on average. About a fifth of the library was added after this comparison: most of its magnets, ordered alloys and semimetals, every crystal of over 24 atoms, and those with Pr, Nd or a noble gas. Eleven electron barriers with those metals, seven of them Cr's, were then 0.77 eV off, or 0.43 without Cr on BN, which was 2.2 eV too low. Three more were stopped unfinished.", "properties": {"electron barrier": {"bar": "missed, with an error in a change of substrate of 0.63 eV, against a bar of 0.40 and 1.31 for predicting no change", "least_change_taken_as_resolved": "0.65 eV"}, "hole barrier": {"bar": "missed, with an error in a change of substrate of 0.80 eV, against a bar of 0.40 and 1.71 for predicting no change", "least_change_taken_as_resolved": "0.8 eV"}}, "failed": {"a barrier's change between two metals on one substrate": "an error of 0.44 eV, against a bar of 0.40 and 0.38 for predicting no change", "work of separation": "an error in a change of 1.04 J/m², against a bar of 0.45 and 0.54 for predicting no change"}}, "warnings": ["Nothing tests how far the two crystals would react in time, or whether this interface could be grown. Other faces, endings or oxygen contents can give very different values."], "caution": "Some of these results are doubtful; see the notes after them.", "substrate": {"formula": "RuS2", "space_group": "Pa-3", "face": "(100)", "cells_in_the_ending": 1, "outer_planes_before_relaxing": "S₂, Ru₂ at 0.6 Å, S₂ at 1.3 Å, S₂ at 2.8 Å", "on_the_relaxed_bare_face": "each element's outermost atom lies at a depth of 0.0 Å for S and 0.7 Å for Ru", "hse06_gap_eV": 1.75, "r2scan_rvv10_gap_without_spin_orbit_coupling_eV": 0.89, "spin_orbit_coupling_included": true, "bare_ionisation_energy_eV": 6.11, "bare_electron_affinity_eV": 4.36}, "film": {"formula": "CuAu", "space_group": "P4/mmm", "face": "(001)", "cells_in_the_ending": 1, "outer_planes_before_relaxing": "Cu, Au at 1.7 Å", "on_the_relaxed_bare_face": "each element's outermost atom lies at a depth of 0.0 Å for Cu and 1.6 Å for Au", "note": "The lattice lengths are the unstrained crystal's, and the bare levels the strained film's.", "bare_work_function_eV": 4.41}, "fit": "4 cells of CuAu(001) on 1 of RuS₂(100), with [010] along [010], in 31.6 Å² and 80 atoms; the film is strained by −3.1% and −3.1% in the plane and +5.9% along its normal", "values": {"electron_barrier_eV": 0.3, "hole_barrier_eV": 1.45, "work_of_separation_J_per_m2": 2.11, "shortest_distance_across_A": 2.24, "interface_dipole_eV": -0.25}, "standard_errors": {"electron_barrier_eV": 0.2, "hole_barrier_eV": 0.2, "interface_dipole_eV": 0.2}, "definitions": {"electron_barrier_eV": "The substrate's conduction edge less the Fermi level.", "hole_barrier_eV": "The Fermi level less the substrate's valence edge.", "work_of_separation_J_per_m2": "The energy to part the interface into two relaxed slabs, with the film still strained.", "shortest_distance_across_A": "The shortest distance between an atom of the substrate and one of the film.", "interface_dipole_eV": "How far joining raises the film's levels against the substrate's, from where a common vacuum level puts them.", "standard_errors": "Rough allowances for tied endings, a field in a slab, charge in r²SCAN's bands or a semimetal's gap on the k-mesh. They aren't statistical, and leave out the method's own error."}, "search": ["the learned potential PET-MAD, with D3's dispersion, relaxed 32 placings of 2 pairs of endings, and has a work of separation of 2.21 J/m² for this one", "RuS₂ ends, before relaxing and in one cell of its face, in S₂, Ru₂ at 0.6 Å, S₂ at 1.3 Å, S₂ at 2.8 Å", "CuAu ends, before relaxing and in one cell of its face, in Cu, Au at 1.7 Å"], "other_endings": ["in the same DFT with CuAu ending in Au, Cu at 1.7 Å, which ranks 0.86 J/m² behind: electron barrier 0.19 eV, hole barrier 1.56 eV, dipole +0.45 eV and work of separation 1.27 J/m², with a bare work function of 5.00 eV for CuAu and Au–S nearest across (its joined cell's furthest atom, of S, moved 0.11 Å; less sure, for charge in r²SCAN's own bands)"], "bonding": "shortest distance across 2.24 Å (Cu–S, the film's atom first); contacts within 1.17 times their covalent radii and 0.7 Å of both atoms' shortest: Cu–S 12.7 per nm² at 2.24–2.54 Å, Cu–Ru 12.7 per nm² at 2.64–2.80 Å", "structure": {"cell_A": [[5.618, 0.0, 0.0], [0.0, 5.618, 0.0], [0.0, 0.0, 50.4]], "symbols": "S S Ru Ru S S S S Ru Ru S S S S Ru Ru S S S S Ru Ru S S S S Ru Ru S S S S Ru Ru S S S S Ru Ru S S S S Ru Ru S S Au Cu Au Cu Au Cu Au Cu Au Cu Au Cu Au Cu Au Cu Au Cu Au Cu Au Cu Au Cu Au Cu Au Cu Au Cu Au Cu", "substrate_atoms": 48, "positions_from_the_learned_potential_A": [[3.44, 3.38, 7.61], [4.99, 0.56, 7.61], [5.59, 2.7, 8.31], [2.85, 5.5, 8.31], [2.18, 2.1, 8.82], [0.63, 4.91, 8.82], [3.43, 4.97, 10.38], [5.0, 2.16, 10.38], [5.61, 5.61, 11.02], [2.82, 2.8, 11.02], [2.17, 0.63, 11.66], [0.64, 3.44, 11.66], [3.44, 3.44, 13.21], [4.99, 0.63, 13.21], [0.0, 2.81, 13.84], [2.81, 0.0, 13.84], [2.18, 2.18, 14.46], [0.63, 4.99, 14.46], [3.44, 4.99, 16.02], [4.99, 2.18, 16.02], [0.0, 0.0, 16.64], [2.81, 2.81, 16.64], [2.18, 0.63, 17.27], [0.63, 3.44, 17.27], [3.44, 3.44, 18.82], [4.99, 0.63, 18.82], [0.0, 2.81, 19.45], [2.81, 0.0, 19.45], [2.18, 2.18, 20.08], [0.63, 4.99, 20.08], [3.44, 4.99, 21.63], [4.99, 2.18, 21.63], [0.0, 0.0, 22.26], [2.81, 2.81, 22.26], [2.18, 0.63, 22.89], [0.63, 3.44, 22.89], [3.44, 3.43, 24.44], [4.99, 0.62, 24.44], [0.0, 2.8, 25.09], [2.8, 5.61, 25.09], [2.18, 2.17, 25.71], [0.63, 4.98, 25.71], [3.48, 4.94, 27.25], [4.95, 2.13, 27.24], [0.0, 5.6, 27.83], [2.81, 2.79, 27.83], [2.11, 0.66, 28.53], [0.7, 3.47, 28.52], [4.23, 3.17, 42.79], [2.83, 4.57, 41.05], [4.23, 3.17, 39.24], [2.83, 4.58, 37.43], [4.23, 3.17, 35.61], [2.82, 4.58, 33.81], [4.23, 3.17, 32.02], [2.89, 4.5, 30.09], [1.42, 3.17, 42.79], [0.02, 4.57, 41.05], [1.42, 3.17, 39.24], [0.02, 4.58, 37.43], [1.42, 3.17, 35.61], [0.02, 4.57, 33.81], [1.42, 3.17, 32.0], [5.53, 4.63, 30.26], [4.23, 0.36, 42.79], [2.83, 1.76, 41.05], [4.23, 0.36, 39.24], [2.83, 1.77, 37.43], [4.23, 0.36, 35.61], [2.82, 1.76, 33.81], [4.23, 0.36, 32.01], [2.93, 1.83, 30.26], [1.42, 0.36, 42.79], [0.02, 1.76, 41.05], [1.42, 0.36, 39.24], [0.02, 1.77, 37.43], [1.42, 0.36, 35.61], [0.02, 1.77, 33.81], [1.43, 0.36, 32.0], [5.58, 1.69, 30.1]], "relaxed_positions_A": [[3.44, 3.38, 7.61], [4.99, 0.56, 7.61], [5.59, 2.7, 8.31], [2.85, 5.5, 8.31], [2.18, 2.1, 8.82], [0.63, 4.91, 8.82], [3.43, 4.97, 10.38], [5.0, 2.16, 10.38], [5.61, 5.61, 11.02], [2.82, 2.8, 11.02], [2.17, 0.63, 11.66], [0.64, 3.44, 11.66], [3.44, 3.44, 13.21], [4.99, 0.63, 13.21], [0.0, 2.81, 13.84], [2.81, 0.0, 13.84], [2.18, 2.18, 14.46], [0.63, 4.99, 14.46], [3.44, 4.99, 16.02], [4.99, 2.18, 16.02], [0.0, 0.0, 16.64], [2.81, 2.81, 16.64], [2.18, 0.63, 17.27], [0.63, 3.44, 17.27], [3.44, 3.44, 18.82], [4.99, 0.63, 18.82], [0.0, 2.81, 19.45], [2.81, 0.0, 19.45], [2.18, 2.18, 20.08], [0.63, 4.99, 20.08], [3.44, 4.99, 21.63], [4.99, 2.18, 21.63], [0.0, 0.0, 22.26], [2.81, 2.81, 22.26], [2.18, 0.63, 22.89], [0.63, 3.44, 22.89], [3.44, 3.45, 24.44], [4.99, 0.64, 24.44], [-0.0, 2.81, 25.08], [2.81, 5.62, 25.08], [2.18, 2.19, 25.71], [0.63, 4.99, 25.71], [3.47, 4.97, 27.25], [4.96, 2.16, 27.25], [0.01, 5.62, 27.86], [2.8, 2.81, 27.86], [2.14, 0.64, 28.48], [0.67, 3.45, 28.48], [4.23, 3.12, 42.83], [2.82, 4.52, 41.08], [4.23, 3.12, 39.27], [2.82, 4.52, 37.46], [4.23, 3.12, 35.65], [2.81, 4.53, 33.83], [4.22, 3.11, 32.05], [2.88, 4.46, 30.12], [1.42, 3.12, 42.83], [0.01, 4.52, 41.08], [1.42, 3.12, 39.27], [0.01, 4.52, 37.46], [1.42, 3.12, 35.65], [0.03, 4.51, 33.83], [1.42, 3.12, 31.99], [5.49, 4.55, 30.27], [4.23, 0.31, 42.83], [2.82, 1.71, 41.08], [4.23, 0.31, 39.27], [2.82, 1.72, 37.46], [4.23, 0.31, 35.65], [2.81, 1.7, 33.83], [4.23, 0.3, 32.05], [2.96, 1.74, 30.27], [1.42, 0.31, 42.83], [0.01, 1.71, 41.08], [1.42, 0.31, 39.27], [0.01, 1.72, 37.46], [1.42, 0.31, 35.65], [0.03, 1.73, 33.83], [1.42, 0.31, 32.0], [5.57, 1.65, 30.12]], "largest_force_eV_per_A": 0.059}, "notes_on_the_results": {"known_limit": "Against measurements of liquid metals on crystals with a gap, this method's works of separation did worse than predicting no change. They are those of ideal, clean faces, and can be many times the measured ones, above all on diamond, SiC and nitrides. ", "warnings": ["The Fermi level has reached r²SCAN's own conduction band, whose carriers hold it back, so the barriers are less sure. The edges are read just behind the relaxed atoms.", "The calculated cell of CuAu differs in shape from its measured one by over 5%, so the fit and the strains may not be the real crystal's."]}, "run_times": ["structure search with the learned potential PET-MAD and D3 (80 atoms): 256 s on 16 vCPUs (AMD EPYC).", "r²SCAN+rVV10 potentials and edges of a bulk crystal in our DFT code (12 atoms): 5 s on 16 vCPUs (AMD EPYC).", "HSE06 band edges of a bulk crystal in our DFT code (12 atoms): 9 s on 16 vCPUs (AMD EPYC).", "r²SCAN+rVV10 relaxation of a slab in our DFT code, 5 runs (32 to 80 atoms): 35 to 405 s each on 16 vCPUs (AMD EPYC, Intel Xeon).", "r²SCAN+rVV10 single point of a slab in our DFT code, 5 runs (32 to 80 atoms): 31 to 424 s each on 16 vCPUs (AMD EPYC, Intel Xeon)."]}